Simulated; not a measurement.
{"formula": "Pt2AuBi4", "space_group": "Fd-3m", "property": "Bader charges", "method": {"name": "r²SCAN+rVV10, with Bader's analysis of the density", "program": "our DFT code", "known_error": "In our tests on over 100 crystals, our DFT code's and VASP's mean charges of an element differed by 0.01 e in the median, and by about 0.3 e at most, in perchlorates, where our DFT code's match a calculation with all the electrons."}, "notes": ["A Bader charge is not an oxidation state: in a salt it's usually smaller, and in an alloy it also counts how the atoms share the space.", "Our own script averages the atoms' charges, and gives any maximum of the density on a bond between two like atoms of a non-metal or metalloid to those atoms.", "Electrons between the atoms, as in an electride, count as an atom's unless the density has a maximum there.", "The values leave out spin–orbit coupling."], "structure": {"origin_choice": 2, "cell": {"a": 11.581}, "sites": [["Pt", "16c", 0, 0, 0], ["Au", "8b", 0.375, 0.375, 0.375], ["Bi", "32e", 0.2375, 0.2375, 0.2375]], "relaxed_in": "r²SCAN+rVV10", "starting_structure": "a calculated one from the Alexandria database"}, "values": {"mean_charges_e": {"Pt": -0.91, "Au": -0.56, "Bi": 0.6}, "mean_basin_volumes_Å3": {"Pt": 24.5, "Au": 32.5, "Bi": 28.2}}, "ground_state": {"method": "r²SCAN+rVV10", "program": "our DFT code", "energy_above_hull_meV_per_atom": 102, "magnetic_order": "none"}, "run_times": {"this_property": ["Our DFT code, r²SCAN+rVV10 single point with Bader charges (14 atoms, 6×6×6 k-mesh): 77 s on 4 vCPUs (Intel Xeon)."]}}